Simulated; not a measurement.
{"formula": "ScCrIr4Ga2", "space_group": "P4/mmm", "property": "relaxed structure and formation energy", "method": {"name": "r²SCAN", "program": "our DFT code", "known_error": "On magnetic metals in our tests, it missed measured formation enthalpies by 0.08 eV per atom and volumes by 2% on average. Its competing phases and elements may have used any of our builds. Put on one zero, their energies agreed within 0.13 meV per atom in nine of ten, but about one magnetic run in fifty ended in another state."}, "notes": ["The values with spin–orbit coupling rest on a further run, with no atom moved and the spins started along c. All the others leave it out. In our tests on six compounds, our DFT code and VASP differed by 0.01 eV per atom on average in the coupling's effect on the formation energy.", "The hull is built from a list of measured and predicted phases of these elements, in the same method. Most of those were relaxed by a learned potential and then loosely by DFT, which in a few left the potential's cell as it was.", "In our tests the cohesive energies of 22 transition metals missed by 0.4 eV per atom on average, and a compound carries its elements' errors in proportion.", "The states at the Fermi level are averaged over about 0.1 eV.", "A label such as Ga1 counts that element's sites, in the structure's order.", "Our list of phases has no other structure of this formula, so none was compared.", "r²SCAN puts the magnetic metals Cr, Fe and Co too low in energy beside many of their compounds, so one that has been made can seem unstable, most of all where that element is among its competing phases. In our tests, the formation energies of CoSb, Co₂P, Zr₂Co, HfCo₂, FeGe, FeSi and Cr₃Si lay about 0.1 to 0.2 eV per atom above measured ones, but those of Pt's alloys with Cr or Fe (CrPt₃, FePt, FePt₃ and Fe₃Pt) lay about as far below.", "r²SCAN can give a metal moments that are too large, or that the real one lacks, and can choose the wrong order."], "structure": {"cell": {"a": 4.176, "c": 6.614}, "sites": [["Sc", "1a", 0, 0, 0], ["Cr", "1d", 0.5, 0.5, 0.5], ["Ir", "4i", 0, 0.5, 0.2663], ["Ga", "1b", 0, 0, 0.5], ["Ga", "1c", 0.5, 0.5, 0]], "relaxed_in": "r²SCAN", "before_relaxation": {"source": "a calculated one from the Open Quantum Materials Database", "space_group": "P4/mmm", "cell": {"a": 4.384, "c": 6.119}, "sites": [["Sc", "1a", 0, 0, 0], ["Cr", "1d", 0.5, 0.5, 0.5], ["Ir", "4i", 0, 0.5, 0.2622], ["Ga", "1b", 0, 0, 0.5], ["Ga", "1c", 0.5, 0.5, 0]]}}, "values": {"formation_energy_eV_per_atom": -0.631, "energy_above_hull_meV_per_atom": 0, "cohesive_energy_eV_per_atom": 5.84, "band_gap_eV": 0.0, "states_at_fermi_level_per_eV_per_atom": 0.33, "unenhanced_sommerfeld_coefficient_mJ_per_K2_per_mol_of_atoms": 0.78, "density_g_per_cm3": 14.47, "volume_Å3_per_atom": 14.42, "magnetic_order": "antiferromagnetic", "kind_of_order_is_decided_in_this_method": true, "net_moment_μB_per_formula_unit": 0.0, "formation_energy_with_spin_orbit_eV_per_atom": -0.608, "band_gap_with_spin_orbit_eV": 0.0, "states_at_fermi_level_with_spin_orbit_per_eV_per_atom": 0.35, "dimensions_of_bonding": 3, "is_polar": false, "nearest_neighbours_Å": {"Cr–Ir": 2.6, "Ir–Ga": 2.6, "Sc–Ir": 2.73}, "neighbours": {"Sc": "8 Ir at 2.73 Å and 4 Ga at 2.95 Å", "Cr": "8 Ir at 2.60 Å and 4 Ga at 2.95 Å", "Ir": "2 Cr at 2.60 Å, 4 Ga (2 at 2.60 and 2 at 2.73 Å), 2 Sc at 2.73 Å and 5 Ir (4 at 2.95 and 1 at 3.09 Å)", "Ga1": "8 Ir at 2.60 Å and 4 Cr at 2.95 Å", "Ga2": "8 Ir at 2.73 Å and 4 Sc at 2.95 Å"}, "lowest_mixture_of_other_formulas": [{"formula": "ScIr4Ga3", "space_group": "P4/mmm", "share_of_atoms": 0.5, "formation_energy_eV_per_atom": -0.676, "structure_is_from": "Alexandria"}, {"formula": "CrIr", "space_group": "Pmma", "share_of_atoms": 0.25, "formation_energy_eV_per_atom": -0.249, "structure_is_by_analogy": true}, {"formula": "ScIr2Ga", "space_group": "Fm-3m", "share_of_atoms": 0.25, "formation_energy_eV_per_atom": -0.872, "structure_is_from": "the Materials Project"}], "energy_above_that_mixture_meV_per_atom": -12}, "notes_on_the_results": {"notes": ["DFT reaches this structure both by itself and after a learned potential has taken the relaxation's first steps. No distortion of lower symmetry was looked for, except any that an order of spins or orbitals brings, so the crystal may be unstable against one.", "The formation energy is relative to hcp Sc (ferromagnetic in r²SCAN, unlike the real metal; the moments lower that metal by about 40 meV per Sc atom), antiferromagnetic bcc Cr, fcc Ir and α-Ga."]}, "run_times": {"relaxation_and_ground_state": ["The learned potential PET-OMat, first guess at the structure, which DFT may not use (8 atoms): 8 s on 4 vCPUs (Intel Xeon).", "Our DFT code, r²SCAN single point, 32 runs: from 8 s (8 atoms, 72 k-points, spin-polarised) to 37 s (16 atoms, 196 k-points, spin-polarised, light settings) on 4 vCPUs, summing to 10 min.", "Our DFT code, r²SCAN single point, 9 runs (16 atoms, spin-polarised): from 12 s (250 k-points, light settings) to 20 s (384 k-points) on 16 vCPUs (AMD EPYC), summing to 2.5 min.", "Our DFT code, r²SCAN relaxation, 14 runs (spin-polarised): from 8 s (8 atoms, 384 k-points, 5 steps) to 54 s (16 atoms, 180 k-points, 10 steps) on 16 vCPUs (AMD EPYC), summing to 6.0 min.", "Our DFT code, r²SCAN relaxation (8 atoms, 108 k-points, spin-polarised, 5 steps): 23 s on 4 vCPUs (Intel Xeon).", "Our DFT code, r²SCAN single point with band energies (16 atoms, 392 k-points, bands at 111 k-points, spin-polarised): 35 s on 16 vCPUs (AMD EPYC).", "Our DFT code, r²SCAN single point with density of states (16 atoms, 75 k-points, 600-point k-mesh for the density of states, spin-polarised): 19 s on 16 vCPUs (AMD EPYC).", "Our DFT code, r²SCAN+SOC single point with density of states (16 atoms, 75 k-points, 600-point k-mesh for the density of states): 35 s on 16 vCPUs (AMD EPYC).", "Together these used 3.3 vCPU-hours."]}}